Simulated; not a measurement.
{"material": "SrHfO₃/KTaO₃ on SrHfO₃(001)", "family": "junctions of perovskite oxides", "design": {"substrate": "SrHfO3", "face": "001", "first": "SrHfO3", "second": "KTaO3"}, "junction": "SrHfO₃/KTaO₃ on SrHfO₃(001)", "structure": "perovskite", "substrate": "SrHfO₃", "face": "(001)", "method": {"program": "dft", "version": "0.2.0 for most permittivities and relaxations of superlattices", "settings": "PAW at 520 eV. Each layer is relaxed in r²SCAN as a strained bulk crystal. Its band edges are those of a dielectric-dependent hybrid, which is PBE0 with its share of exact exchange set once to the inverse of the layer's electronic permittivity in r²SCAN. r²SCAN adds the shifts from a finer k-mesh and from spin–orbit coupling. The potentials at the atoms of an r²SCAN superlattice line up the two layers, whose middles are held while the interfaces relax, and the barriers are the mean of its two interfaces'."}, "check_against_measurements": {"summary": "The barrier for holes was compared with five measured junctions (Schafranek et al., 2011; Treske et al., 2015; Baniecki et al., 2017; Kim et al., 2019; Hoffmann et al., 2026), which are too few for a verdict. Two of the five are photoemission values that their authors think 0.3 and 0.4 eV too small, and two more junctions were left out since laboratories disagree. Its mean error was 0.58 eV in a value, more than the measured values' mean size of 0.34 eV, and 0.43 eV in a change between two junctions, which beats predicting no change (0.73 eV) only through one of the five. Two barriers calculated as 1.1 eV were measured as 0.16 and 0.30 eV, and one calculated as −0.54 eV as 0.15 eV. HSE06, which hadn't been chosen beforehand, did better on the same five, with 0.37 eV in a value and 0.16 eV in a change. The barrier for electrons did worse than predicting no change, with a mean error of 1.2 eV on six junctions, whose values were derived from valence offsets and gaps, or from tunnelling fits that their authors call underestimates (Kim et al., 2017 and 2019; Cho et al., 2021). Alloys and the gaps are unchecked.", "properties": {"barrier for holes": {"bar": "missed, with too few cases, an error in a change of 0.43 eV, against a bar of 0.35 and 0.73 for predicting no change, and an error in a value of 0.58 eV, against a bar of 0.17", "least_change_taken_as_resolved": "0.75 eV"}}, "failed": {"barrier for electrons": "an error in a change of 0.83 eV, against a bar of 0.13 and 0.27 for predicting no change"}}, "warnings": "An alloy is one small ordered cell, the interfaces are undoped, and the atoms don't vibrate. Whether a layer could be grown, or would relax its strain, separate or take another structure, is untested. Each bulk layer keeps a centre of inversion, so a ferroelectric is calculated unpolarised. The superlattice's free planes can polarise. In five junctions with a titanate, barring their moves in the plane changed the r²SCAN line-up by up to 0.05 eV. Relaxed in the DFT code's r²SCAN, eleven alloys' lattice constants lay from 0.1% below to 0.8% above the interpolated ones, so an alloy's strains can be out by that much. Two B cations in equal amounts are in rock-salt order, whose gap may be far from a random alloy's. The layers share an AO plane at one interface and a BO₂ plane at the other, and the barriers are the mean of the two. Those planes leave no charge even where the cations' valences differ, so any electron gas is left out.", "definitions": "The barrier for electrons is the second layer's conduction edge less the first's, and that for holes is the first's valence edge less the second's. Of the four methods, the last is the result, and the only one that the check against measurements speaks of. The substrate only sets the lattice in the plane. Strain is positive under tension, against a lattice that in an alloy is interpolated linearly between calculated ones.", "barriers_from_the_first_layer_into_the_second_eV": {"r²SCAN": {"electrons": -2.072, "holes": -0.239}, "HSE06": {"electrons": -2.144, "holes": -0.307}, "dielectric-dependent hybrid": {"electrons": -2.277, "holes": -0.563}, "that hybrid with spin–orbit coupling": {"electrons": -2.356, "holes": -0.513}}, "calculated_alignment": "straddling (type I)", "layers": [{"material": "SrHfO₃", "is_an_ordered_model_of_an_alloy": false, "strains_along_the_cell_vectors_in_the_plane_percent": [0.0, 0.0], "principal_strains_in_the_plane_percent": [0.0, 0.0], "strain_along_the_growth_percent": -0.1, "mean_bonds_A": {"Hf–O": 2.082}, "mean_B_O_B_angles_degrees": {"in the plane": 158.0, "across the plane": 157.3}, "electronic_permittivity_r2scan": 4.08, "share_of_exact_exchange": 0.245, "orbitals_of_the_edges_r2scan": {"valence": {"O 2p": 0.979, "Hf 5p": 0.009, "Hf 4f": 0.009}, "conduction": {"O 2p": 0.023, "Hf 5d": 0.977}}, "gap_eV": {"r²SCAN": 4.762, "HSE06": 5.842, "dielectric-dependent hybrid": 6.542, "that hybrid with spin–orbit coupling": 6.437}, "structure_before_relaxing_A": {"symbols": ["O", "O", "O", "O", "O", "O", "O", "O", "O", "O", "O", "O", "Hf", "Hf", "Hf", "Hf", "Sr", "Sr", "Sr", "Sr"], "cell": [[5.78, 0.0, 0.0], [0.0, 5.78, 0.0], [0.0, 0.0, 8.174]], "positions": [[1.3005, 1.5895, -0.204354], [4.1905, 1.3005, 0.204354], [1.5895, 4.4795, -0.204354], [4.4795, 4.1905, 0.204354], [0.288995, 0.0, 2.0435], [2.601005, 2.89, 2.0435], [1.3005, 1.5895, 4.291354], [4.1905, 1.3005, 3.882646], [1.5895, 4.4795, 4.291354], [4.4795, 4.1905, 3.882646], [-0.288995, 0.0, 6.1305], [3.178995, 2.89, 6.1305], [0.0, 0.0, 0.0], [2.89, 2.89, 0.0], [0.0, 0.0, 4.087], [2.89, 2.89, 4.087], [2.89, 0.0, 2.0435], [0.0, 2.89, 2.0435], [2.89, 0.0, 6.1305], [0.0, 2.89, 6.1305]]}, "structure_after_relaxing_A": {"symbols": ["O", "O", "O", "O", "O", "O", "O", "O", "O", "O", "O", "O", "Hf", "Hf", "Hf", "Hf", "Sr", "Sr", "Sr", "Sr"], "cell": [[5.78, 0.0, 0.0], [0.0, 5.78, 0.0], [0.0, 0.0, 8.165971]], "positions": [[1.258834, 1.631939, 7.868337], [4.148834, 1.258061, 0.297634], [1.631166, 4.521939, 7.868337], [4.521166, 4.148061, 0.297634], [0.401186, 0.085236, 2.041493], [2.488814, 2.975236, 2.041493], [1.258834, 1.631939, 4.380619], [4.148834, 1.258061, 3.785352], [1.631166, 4.521939, 4.380619], [4.521166, 4.148061, 3.785352], [5.378814, -0.085236, 6.124478], [3.291186, 2.804764, 6.124478], [0.0, -0.0, 0.0], [2.89, 2.89, 0.0], [0.0, -0.0, 4.082985], [2.89, 2.89, 4.082985], [2.920669, -0.14694, 2.041493], [-0.030669, 2.74306, 2.041493], [2.859331, 0.14694, 6.124478], [0.030669, 3.03694, 6.124478]]}}, {"material": "KTaO₃", "is_an_ordered_model_of_an_alloy": false, "strains_along_the_cell_vectors_in_the_plane_percent": [2.43, 2.43], "principal_strains_in_the_plane_percent": [2.43, 2.43], "strain_along_the_growth_percent": -0.81, "mean_bonds_A": {"Ta–O": 2.022}, "mean_B_O_B_angles_degrees": {"in the plane": 180.0, "across the plane": 180.0}, "electronic_permittivity_r2scan": 4.99, "share_of_exact_exchange": 0.2, "orbitals_of_the_edges_r2scan": {"valence": {"O 2p": 1.0}, "conduction": {"Ta 5d": 1.0}}, "gap_eV": {"r²SCAN": 2.45, "HSE06": 3.391, "dielectric-dependent hybrid": 3.701, "that hybrid with spin–orbit coupling": 3.568}, "structure_before_relaxing_A": {"symbols": ["O", "O", "O", "O", "O", "O", "O", "O", "O", "O", "O", "O", "Ta", "Ta", "Ta", "Ta", "K", "K", "K", "K"], "cell": [[5.78, 0.0, 0.0], [0.0, 5.78, 0.0], [0.0, 0.0, 7.865969]], "positions": [[1.3005, 1.5895, -0.196659], [4.1905, 1.3005, 0.196659], [1.5895, 4.4795, -0.196659], [4.4795, 4.1905, 0.196659], [0.288985, 0.0, 1.966492], [2.601015, 2.89, 1.966492], [1.3005, 1.5895, 4.129644], [4.1905, 1.3005, 3.736325], [1.5895, 4.4795, 4.129644], [4.4795, 4.1905, 3.736325], [-0.288985, 0.0, 5.899477], [3.178985, 2.89, 5.899477], [0.0, 0.0, 0.0], [2.89, 2.89, 0.0], [0.0, 0.0, 3.932984], [2.89, 2.89, 3.932984], [2.89, 0.0, 1.966492], [0.0, 2.89, 1.966492], [2.89, 0.0, 5.899477], [0.0, 2.89, 5.899477]]}, "structure_after_relaxing_A": {"symbols": ["O", "O", "O", "O", "O", "O", "O", "O", "O", "O", "O", "O", "Ta", "Ta", "Ta", "Ta", "K", "K", "K", "K"], "cell": [[5.78, 0.0, 0.0], [0.0, 5.78, 0.0], [0.0, 0.0, 7.91509]], "positions": [[1.445002, 1.444998, 7.915083], [4.335002, 1.445002, 7e-06], [1.444998, 4.334998, 7.915083], [4.334998, 4.335002, 7e-06], [2.1e-05, 0.0, 1.978772], [2.889979, 2.89, 1.978772], [1.445002, 1.444998, 3.957552], [4.335002, 1.445002, 3.957538], [1.444998, 4.334998, 3.957552], [4.334998, 4.335002, 3.957538], [5.779979, -0.0, 5.936317], [2.890021, 2.89, 5.936317], [0.0, 0.0, 0.0], [2.89, 2.89, 0.0], [0.0, 0.0, 3.957545], [2.89, 2.89, 3.957545], [2.89, 1.1e-05, 1.978772], [-0.0, 2.890011, 1.978772], [2.89, -1.1e-05, 5.936317], [0.0, 2.889989, 5.936317]]}}], "superlattice": {"thicknesses_A": {"KTaO₃": 21.8, "SrHfO₃": 26.5}, "atoms_held": [1, 3, 6, 8, 11, 14, 17, 20, 23, 26, 29, 31, 34, 36, 39, 42, 45, 48, 51, 53, 56, 59, 63, 66, 70, 73, 76, 79, 82, 85, 89, 92, 95, 98, 102, 105, 108, 111, 115, 118], "structure_before_relaxing_A": {"symbols": ["O", "O", "O", "O", "O", "O", "O", "O", "O", "O", "O", "O", "O", "O", "O", "O", "O", "O", "O", "O", "O", "O", "O", "O", "O", "O", "O", "O", "O", "O", "O", "O", "O", "Ta", "Ta", "Ta", "Ta", "Ta", "Ta", "Ta", "Ta", "Ta", "Ta", "Ta", "K", "K", "K", "K", "K", "K", "K", "K", "K", "K", "K", "O", "O", "O", "O", "O", "O", "O", "O", "O", "O", "O", "O", "O", "O", "O", "O", "O", "O", "O", "O", "O", "O", "O", "O", "O", "O", "O", "O", "O", "O", "O", "O", "O", "O", "O", "O", "O", "O", "O", "Hf", "Hf", "Hf", "Hf", "Hf", "Hf", "Hf", "Hf", "Hf", "Hf", "Hf", "Hf", "Hf", "Sr", "Sr", "Sr", "Sr", "Sr", "Sr", "Sr", "Sr", "Sr", "Sr", "Sr", "Sr", "Sr"], "cell": [[5.78, 0.0, 0.0], [0.0, 5.78, 0.0], [0.0, 0.0, 48.305903]], "positions": [[1.445002, 1.444998, 48.305896], [1.445002, 1.444998, 7.915083], [1.445002, 1.444998, 15.830173], [4.335002, 1.445002, 7.915097], [4.335002, 1.445002, 15.830187], [1.444998, 4.334998, 48.305896], [1.444998, 4.334998, 7.915083], [1.444998, 4.334998, 15.830173], [4.334998, 4.335002, 7.915097], [4.334998, 4.335002, 15.830187], [2.1e-05, 0.0, 1.978772], [2.1e-05, 0.0, 9.893862], [2.1e-05, 0.0, 17.808952], [2.889979, 2.89, 1.978772], [2.889979, 2.89, 9.893862], [2.889979, 2.89, 17.808952], [1.445002, 1.444998, 3.957552], [1.445002, 1.444998, 11.872642], [1.445002, 1.444998, 19.787732], [4.335002, 1.445002, 3.957538], [4.335002, 1.445002, 11.872628], [4.335002, 1.445002, 19.787718], [1.444998, 4.334998, 3.957552], [1.444998, 4.334998, 11.872642], [1.444998, 4.334998, 19.787732], [4.334998, 4.335002, 3.957538], [4.334998, 4.335002, 11.872628], [4.334998, 4.335002, 19.787718], [5.779979, 0.0, 5.936317], [5.779979, 0.0, 13.851407], [2.890021, 2.89, 5.936317], [2.890021, 2.89, 13.851407], [2.890021, 2.89, 21.766497], [0.0, 0.0, 0.0], [0.0, 0.0, 7.91509], [0.0, 0.0, 15.83018], [2.89, 2.89, 7.91509], [2.89, 2.89, 15.83018], [0.0, 0.0, 3.957545], [0.0, 0.0, 11.872635], [0.0, 0.0, 19.787725], [2.89, 2.89, 3.957545], [2.89, 2.89, 11.872635], [2.89, 2.89, 19.787725], [2.89, 1.1e-05, 1.978772], [2.89, 1.1e-05, 9.893862], [2.89, 1.1e-05, 17.808952], [0.0, 2.890011, 1.978772], [0.0, 2.890011, 9.893862], [0.0, 2.890011, 17.808952], [2.89, 5.779989, 5.936317], [2.89, 5.779989, 13.851407], [0.0, 2.889989, 5.936317], [0.0, 2.889989, 13.851407], [0.0, 2.889989, 21.766497], [1.258834, 1.631939, 23.510356], [1.258834, 1.631939, 31.676327], [1.258834, 1.631939, 39.842298], [4.148834, 1.258061, 24.105624], [4.148834, 1.258061, 32.271595], [4.148834, 1.258061, 40.437566], [4.148834, 1.258061, 0.297634], [1.631166, 4.521939, 23.510356], [1.631166, 4.521939, 31.676327], [1.631166, 4.521939, 39.842298], [4.521166, 4.148061, 24.105624], [4.521166, 4.148061, 32.271595], [4.521166, 4.148061, 40.437566], [4.521166, 4.148061, 0.297634], [0.401186, 0.085236, 25.849483], [0.401186, 0.085236, 34.015454], [0.401186, 0.085236, 42.181425], [2.488814, 2.975236, 25.849483], [2.488814, 2.975236, 34.015454], [2.488814, 2.975236, 42.181425], [1.258834, 1.631939, 28.188609], [1.258834, 1.631939, 36.35458], [1.258834, 1.631939, 44.520551], [4.148834, 1.258061, 27.593342], [4.148834, 1.258061, 35.759313], [4.148834, 1.258061, 43.925284], [1.631166, 4.521939, 28.188609], [1.631166, 4.521939, 36.35458], [1.631166, 4.521939, 44.520551], [4.521166, 4.148061, 27.593342], [4.521166, 4.148061, 35.759313], [4.521166, 4.148061, 43.925284], [5.378814, 5.694764, 21.766497], [5.378814, 5.694764, 29.932468], [5.378814, 5.694764, 38.098439], [5.378814, 5.694764, 46.26441], [3.291186, 2.804764, 29.932468], [3.291186, 2.804764, 38.098439], [3.291186, 2.804764, 46.26441], [0.0, 0.0, 23.80799], [0.0, 0.0, 31.973961], [0.0, 0.0, 40.139932], [2.89, 2.89, 23.80799], [2.89, 2.89, 31.973961], [2.89, 2.89, 40.139932], [2.89, 2.89, 0.0], [0.0, 0.0, 27.890975], [0.0, 0.0, 36.056946], [0.0, 0.0, 44.222917], [2.89, 2.89, 27.890975], [2.89, 2.89, 36.056946], [2.89, 2.89, 44.222917], [2.920669, 5.63306, 25.849483], [2.920669, 5.63306, 34.015454], [2.920669, 5.63306, 42.181425], [5.749331, 2.74306, 25.849483], [5.749331, 2.74306, 34.015454], [5.749331, 2.74306, 42.181425], [2.859331, 0.14694, 21.766497], [2.859331, 0.14694, 29.932468], [2.859331, 0.14694, 38.098439], [2.859331, 0.14694, 46.26441], [0.030669, 3.03694, 29.932468], [0.030669, 3.03694, 38.098439], [0.030669, 3.03694, 46.26441]]}, "structure_after_relaxing_A": {"symbols": ["O", "O", "O", "O", "O", "O", "O", "O", "O", "O", "O", "O", "O", "O", "O", "O", "O", "O", "O", "O", "O", "O", "O", "O", "O", "O", "O", "O", "O", "O", "O", "O", "O", "Ta", "Ta", "Ta", "Ta", "Ta", "Ta", "Ta", "Ta", "Ta", "Ta", "Ta", "K", "K", "K", "K", "K", "K", "K", "K", "K", "K", "K", "O", "O", "O", "O", "O", "O", "O", "O", "O", "O", "O", "O", "O", "O", "O", "O", "O", "O", "O", "O", "O", "O", "O", "O", "O", "O", "O", "O", "O", "O", "O", "O", "O", "O", "O", "O", "O", "O", "O", "Hf", "Hf", "Hf", "Hf", "Hf", "Hf", "Hf", "Hf", "Hf", "Hf", "Hf", "Hf", "Hf", "Sr", "Sr", "Sr", "Sr", "Sr", "Sr", "Sr", "Sr", "Sr", "Sr", "Sr", "Sr", "Sr"], "cell": [[5.78, 0.0, 0.0], [0.0, 5.78, 0.0], [0.0, 0.0, 48.305903]], "positions": [[1.397854, 1.416042, 48.057903], [1.445002, 1.444998, 7.915083], [1.420032, 1.420665, 15.821179], [4.335002, 1.445002, 7.915097], [4.311588, 1.470178, 15.84001], [1.40257, 4.379168, 48.05592], [1.444998, 4.334998, 7.915083], [1.420463, 4.359008, 15.818292], [4.334998, 4.335002, 7.915097], [4.311614, 4.311071, 15.837662], [0.083327, -0.001582, 1.960539], [2.1e-05, 0.0, 9.893862], [-0.008327, -0.007123, 17.806717], [2.862392, 2.88878, 2.028484], [2.889979, 2.89, 9.893862], [2.810675, 2.89288, 17.794751], [1.45526, 1.469075, 3.986508], [1.445002, 1.444998, 11.872642], [1.455457, 1.397606, 19.85809], [4.358644, 1.417084, 3.944992], [4.335002, 1.445002, 11.872628], [4.313689, 1.459173, 19.723145], [1.455992, 4.320308, 3.986552], [1.444998, 4.334998, 11.872642], [1.453523, 4.381952, 19.865413], [4.358774, 4.368317, 3.945057], [4.334998, 4.335002, 11.872628], [4.296451, 4.342748, 19.747195], [5.787752, 0.000636, 5.936479], [5.779979, 0.0, 13.851407], [2.923434, 2.891204, 5.949357], [2.890021, 2.89, 13.851407], [2.995618, 2.839483, 21.705652], [-0.042605, 0.025594, -0.013709], [0.0, 0.0, 7.91509], [0.148851, -0.001064, 15.826261], [2.89, 2.89, 7.91509], [3.034787, 2.890383, 15.828257], [-0.145384, 0.002537, 3.964559], [0.0, 0.0, 11.872635], [0.126688, 0.009265, 19.79097], [2.724153, 2.894378, 3.960783], [2.89, 2.89, 11.872635], [3.040087, 2.903216, 19.77942], [2.843316, 0.015611, 1.993766], [2.89, 1.1e-05, 9.893862], [2.963393, 0.004757, 17.776619], [-0.062279, 2.903906, 1.996777], [0.0, 2.890011, 9.893862], [0.083113, 2.892255, 17.797646], [2.850864, 5.783175, 5.952992], [2.89, 5.779989, 13.851407], [-0.048663, 2.892312, 5.952649], [0.0, 2.889989, 13.851407], [0.051446, 2.916338, 21.79934], [1.328095, 1.58202, 23.697181], [1.258834, 1.631939, 31.676327], [1.254494, 1.634422, 39.849364], [4.18619, 1.268613, 23.990419], [4.148834, 1.258061, 32.271595], [4.141861, 1.251748, 40.432996], [4.371959, 1.418112, -0.010701], [1.705972, 4.568058, 23.586274], [1.631166, 4.521939, 31.676327], [1.633641, 4.525729, 39.847207], [4.512927, 4.178341, 24.057589], [4.521166, 4.148061, 32.271595], [4.526722, 4.141884, 40.432223], [4.35654, 4.384135, -0.019505], [0.353312, 0.038719, 25.855566], [0.401186, 0.085236, 34.015454], [0.375852, 0.082386, 42.180039], [2.53992, 2.991532, 25.854914], [2.488814, 2.975236, 34.015454], [2.508401, 2.977648, 42.174251], [1.256067, 1.637205, 28.163851], [1.258834, 1.631939, 36.35458], [1.195413, 1.68753, 44.457816], [4.141217, 1.244472, 27.595316], [4.148834, 1.258061, 35.759313], [4.110257, 1.219522, 43.984473], [1.643252, 4.527247, 28.189697], [1.631166, 4.521939, 36.35458], [1.681987, 4.577056, 44.463764], [4.547874, 4.123785, 27.625546], [4.521166, 4.148061, 35.759313], [4.553775, 4.114722, 43.994117], [5.567354, 5.780689, 21.699047], [5.381557, 5.700791, 29.936898], [5.378814, 5.694764, 38.098439], [5.524079, 5.749207, 46.283866], [3.290109, 2.79618, 29.936817], [3.291186, 2.804764, 38.098439], [3.164163, 2.829996, 46.251839], [0.053423, -0.023312, 23.82485], [0.0, 0.0, 31.973961], [-0.004959, 0.000376, 40.13335], [2.885721, 2.885349, 23.830822], [2.89, 2.89, 31.973961], [2.892543, 2.890593, 40.133468], [2.873782, 2.921251, -0.017426], [-0.002089, -0.002707, 27.897532], [0.0, 0.0, 36.056946], [0.01551, -0.007611, 44.212807], [2.902371, 2.895419, 27.897355], [2.89, 2.89, 36.056946], [2.867222, 2.881012, 44.214213], [2.920106, 5.65914, 25.806586], [2.920669, 5.63306, 34.015454], [2.912334, 5.630544, 42.185525], [5.767755, 2.750383, 25.828749], [5.749331, 2.74306, 34.015454], [5.752671, 2.741935, 42.188158], [2.967664, 0.070742, 21.811224], [2.861049, 0.149827, 29.928928], [2.859331, 0.14694, 38.098439], [2.892392, 0.07888, 46.29961], [0.033759, 3.036084, 29.923588], [0.030669, 3.03694, 38.098439], [-0.032761, 2.959885, 46.299464]]}}, "run_times": ["r²SCAN relaxation of a strained layer in the DFT code, 4 runs (20 atoms): 20 to 96 s each on 16 vCPUs (AMD EPYC, Intel Xeon).", "r²SCAN bands and permittivity of a strained layer in the DFT code, 2 runs (20 atoms): 63 to 124 s each on 16 vCPUs (Intel Xeon).", "r²SCAN, HSE06, dielectric-dependent hybrid and spin–orbit levels of a strained layer in the DFT code, 2 runs (20 atoms): 128 to 177 s each on 16 vCPUs (AMD EPYC, Intel Xeon).", "r²SCAN relaxation of the superlattice (120 atoms): 310 s on 16 vCPUs (Intel Xeon)."]}